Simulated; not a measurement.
{"formula": "Sr2MgSbAs", "space_group": "Cmc2_1", "property": "Seebeck coefficient against doping and temperature", "of": {"carriers": "holes"}, "method": {"name": "Boltzmann equation at a constant relaxation time, on r²SCAN's bands with spin–orbit coupling and without rVV10", "program": "The DFT code and BoltzTraP2 26.3.1", "known_error": "In our only tests with gaps over 1 eV in r²SCAN, on three oxides and TiCoSb, whose gaps reach 2.2 eV, it fell short of all 14 measured coefficients, typically by a third. Our checks add no k-points between the lines that a note describes, so a value can occasionally be off by several times what they show, above all where many bands cross near an edge, as in a supercell."}, "notes": ["Each mass is that of one parabolic band with as many holes and the same conductivity or Seebeck coefficient.", "The values without an axis are for grains of all orientations side by side.", "While one sign of carrier conducts, the coefficient depends on how the relaxation time changes with energy, and not on its length. The second set of values has scattering in proportion to the density of states, which in doped crystals missed measurements by more, nearly always falling short, and sometimes had the wrong sign.", "The highest power factor is sought among the dopings of 10¹⁷ to 10²¹ per cm³ that give the coefficient the carriers' own sign, and leave the Fermi level within 0.5 eV of the gap.", "Doping only moves the Fermi level in the static crystal's bands, which is crude at 10²¹ per cm³. Phonon drag and polarons are left out, and whether the crystal can be so doped or so heated isn't calculated.", "The remaining notes are on the crystal's structure and ground state.", "The gap in r²SCAN+rVV10 is typically 20 to 30% too narrow, by our tests."], "structure": {"cell": {"a": 4.555, "b": 17.025, "c": 8.041}, "sites": [["Sr", "4a", 0, 0.0393, 0], ["Sr", "4a", 0, 0.2129, 0.3603], ["Mg", "4a", 0, 0.403, 0.1572], ["Sb", "4a", 0, 0.4332, 0.7966], ["As", "4a", 0, 0.1697, 0.7377]], "relaxed_in": "r²SCAN+rVV10", "starting_structure": "a calculated one from the Open Quantum Materials Database"}, "values": {"net_doping_per_cm3": [1e+18, 1e+19, 1e+20, 1e+21], "seebeck_coefficient_microvolt_per_K": {"300 K": [461, 270, 118, 33], "600 K": [575, 379, 197, 66], "900 K": [630, 441, 251, 97]}, "seebeck_coefficient_with_scattering_by_density_of_states_microvolt_per_K": {"300 K": [387, 197, 56, 8], "600 K": [493, 298, 124, 18], "900 K": [540, 361, 175, 35]}, "seebeck_coefficient_by_axis_microvolt_per_K": {"a": {"300 K": [465, 273, 119, 32], "600 K": [576, 380, 196, 63], "900 K": [628, 440, 249, 93]}, "b": {"300 K": [438, 247, 93, 59], "600 K": [559, 364, 192, 103], "900 K": [646, 455, 272, 139]}, "c": {"300 K": [467, 278, 133, 16], "600 K": [584, 388, 202, 43], "900 K": [625, 438, 244, 72]}}, "conductivity_over_relaxation_time_1e18_per_ohm_m_s": {"300 K": [0.044, 0.44, 3.8, 25], "600 K": [0.037, 0.36, 3.4, 24], "900 K": [0.031, 0.31, 3.0, 22]}, "conductivity_over_relaxation_time_by_axis_1e18_per_ohm_m_s": {"a": {"300 K": [0.093, 0.92, 8.2, 52], "600 K": [0.078, 0.77, 7.2, 50], "900 K": [0.067, 0.66, 6.3, 46]}, "b": {"300 K": [0.02, 0.19, 1.4, 10], "600 K": [0.014, 0.14, 1.2, 10], "900 K": [0.012, 0.12, 1.1, 10]}, "c": {"300 K": [0.02, 0.2, 1.9, 12], "600 K": [0.018, 0.18, 1.7, 11], "900 K": [0.016, 0.16, 1.5, 10]}}, "undoped_seebeck_coefficient_microvolt_per_K": {"600 K": -331, "900 K": -245}, "undoped_seebeck_coefficient_with_scattering_by_density_of_states_microvolt_per_K": {"600 K": -638, "900 K": -448}, "undoped_seebeck_coefficient_by_axis_microvolt_per_K": {"a": {"600 K": -350, "900 K": -256}, "b": {"600 K": -152, "900 K": -44}, "c": {"600 K": -359, "900 K": -304}}, "undoped_conductivity_over_relaxation_time_1e18_per_ohm_m_s": {"600 K": 6.1e-05, "900 K": 0.0048}, "undoped_conductivity_over_relaxation_time_by_axis_1e18_per_ohm_m_s": {"a": {"600 K": 0.00013, "900 K": 0.01}, "b": {"600 K": 1.9e-05, "900 K": 0.0014}, "c": {"600 K": 3.1e-05, "900 K": 0.0026}}, "undoped_carriers_of_each_sign_per_cm3": {"600 K": 570000000000000.0, "900 K": 5.3e+16}, "fermi_level_below_the_valence_band_top_eV": {"300 K": [-0.07, -0.01, 0.08, 0.3], "600 K": [-0.21, -0.09, 0.05, 0.29], "900 K": [-0.38, -0.2, -0.01, 0.27]}, "conductivity_mass_in_electron_masses": {"300 K": [0.63, 0.65, 0.74, 1.1], "600 K": [0.77, 0.78, 0.83, 1.2], "900 K": [0.91, 0.91, 0.95, 1.3]}, "seebeck_mass_in_electron_masses": {"300 K": [0.78, 0.8, 0.95, 1.1], "600 K": [0.94, 0.95, 1.0, 1.1], "900 K": [1.0, 1.0, 1.1, 1.2]}, "highest_power_factor_over_relaxation_time_1e10_W_per_m_K2_s": {"300 K": 5.4, "600 K": 14, "900 K": 24}, "doping_at_that_power_factor_per_cm3": {"300 K": 1e+20, "600 K": 2e+20, "900 K": 4e+20}, "seebeck_coefficient_at_that_power_factor_microvolt_per_K": {"300 K": 104, "600 K": 141, "900 K": 151}, "gap_of_these_bands_eV": 1.16}, "ground_state": {"method": "r²SCAN+rVV10", "program": "dft", "energy_above_hull_meV_per_atom": 5, "magnetic_order": "none"}, "notes_on_the_results": {"notes": ["The bands have a gap of 1.16 eV, against a gap of 1.24 eV without spin–orbit coupling.", "Within 0.3 eV of their top, the valence bands have maxima at Γ (one valley), at Γ (one valley, 0.21 eV lower) and at the zone-boundary point k = (0, 0, 0.5) (one valley, in one spin–orbit branch, 0.28 eV lower). Here k is in the reciprocal axes of the conventional cell. Valleys with a barrier of under 15 meV between them count as one. Where the coupling parts the spins, a valley that is named for a point may lie beside it. Where two bands cross, the interpolation can make the crossing look like a valley.", "The sums count the calculated bands' states within 1.2 eV of the band edges, with BoltzTraP2's limit on the Fermi function's argument (fd._FD_XMAX) set to 60. For the second set, our script finds the mean squared velocity at each energy in bins of 0.005 meV, on up to eight randomly shifted k-meshes.", "BoltzTraP2 interpolated the bands from 404 k-points that symmetry leaves distinct, and misses further points near the edges by about 1 meV. The crystal's lattice planes lie up to 8.5 Å apart, so each k-point near a band edge was put on a line of 16 across the zone, at right angles to those planes. As a check, the sums were repeated with lines of half as many, and with a Fourier series that is smoother from one line to the next, each time with other random shifts. That changes the given tables of Seebeck coefficients and conductivities by 2% or less, with a coefficient's size taken as at least 86 μV/K and at most 500.", "At 900 K and light doping, the undoped crystal's own electrons and holes shrink the second set's values. Those values then hang on the gap.", "The undoped values hang on the gap, and the coefficient above all on the assumption that electrons and holes have the same relaxation time. At 600 and 900 K they hold only for a perfect crystal, since a real one's defects can outnumber so few carriers. At 300 K so few carriers cross the gap that they aren't given."]}, "run_times": {"this_property": ["r²SCAN single point, 2 runs (10 atoms): 10 s (45 k-points) and 23 s (144 k-points) on 4 vCPUs (AMD EPYC).", "r²SCAN single point with band energies, 2 runs (10 atoms, 45 k-points): 16 s (bands at 17 k-points) and 68 s (bands at 62 k-points) on 4 vCPUs (AMD EPYC).", "r²SCAN+SOC single point with band energies, 4 runs (10 atoms, 45 k-points): from 27 s (bands at 28 k-points) to 54 s (bands at 81 k-points) on 16 vCPUs (AMD EPYC), summing to 2.6 min.", "r²SCAN+SOC single point with band energies (10 atoms, 45 k-points, bands at 216 k-points): 2.1 min on 16 vCPUs (Intel Xeon).", "BoltzTraP2, band interpolation and Boltzmann transport, 3 runs (10 atoms, 18 bands): from 24 s to 51 s (both of those: 404 irreducible k-points) on 4 vCPUs (AMD EPYC), summing to 2.0 min.", "BoltzTraP2, band interpolation and search for valleys (10 atoms, 18 bands, 194 irreducible k-points): 10 s on 4 vCPUs (AMD EPYC).", "Together these used 92 vCPU-minutes."]}}